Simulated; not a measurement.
{"formula": "SrTaON2", "space_group": "C2/m", "property": "refractive index and optical absorption", "method": {"name": "r²SCAN by independent particles, moved to HSE06's gap, without excitons, local fields, phonons or spin–orbit coupling", "program": "dft", "known_error": "In our tests on 54 crystals with direct gaps over 1.2 eV, it missed the refractive index measured below the gap by 3% on average, while Abbe numbers were about a quarter too high, and absorption near the edge was often only half the measured."}, "notes": ["The onsets share the error of HSE06's gap. In our tests on 25 oxides of early transition metals to which it gave 2 to 4 eV, HSE06 missed the measured gap, mostly an edge of absorption, by 0.4 eV on average, and was usually too wide.", "Coordinates of k are in the reciprocal axes of the conventional cell.", "The remaining notes are on the crystal's structure and ground state.", "The gap in r²SCAN is typically 20 to 30% too narrow, by our tests."], "structure": {"cell": {"a": 15.032, "b": 3.654, "c": 6.086, "beta": 107.85}, "sites": [["Sr", "4i", 0.0824, 0, 0.2944], ["Ta", "4i", 0.3416, 0, 0.1009], ["O", "4i", 0.3798, 0, 0.4242], ["N", "4i", 0.1947, 0, 0.0484], ["N", "4i", 0.463, 0, 0.0422]], "relaxed_in": "r²SCAN", "starting_structure": "a calculated one from the Open Quantum Materials Database"}, "values": {"refractive_index_at_long_wavelengths": 2.37, "electronic_permittivity": 5.6, "refractive_index_at_589_nm": 2.54, "refractive_index_at_589_nm_by_polarisation": {"at 29° from c": 2.14, "along b": 2.38, "at 11° from a": 3.01}, "birefringence_at_long_wavelengths": 0.639, "birefringence_at_589_nm": 0.872, "abbe_number": 9.3, "onset_of_direct_absorption_at_1_per_μm_eV": 3.17, "onset_above_band_gap_eV": 0.2, "onset_of_direct_absorption_at_10_per_μm_eV": 3.27, "direct_absorption_at_589_nm_per_μm": 0, "efficiency_of_an_ideal_solar_cell_0.5_μm_thick_by_direct_absorption_percent": 2.8}, "ground_state": {"method": "r²SCAN", "program": "dft", "energy_above_hull_meV_per_atom": 95, "magnetic_order": "none"}, "notes_on_the_results": {"notes": ["Every transition is moved up by 0.67 eV, which makes the least direct gap 3.13 eV, as in HSE06. The band gap in HSE06 is 2.97 eV, and without phonons nothing is absorbed between the two.", "The transition across r²SCAN's least direct gap, at the zone-boundary point k = (1, 0, 0), is weak: its Kane energy 2|p|²/m is 0.63 eV, as a mean over polarisations. The first transition at that point whose mean Kane energy is 1 eV or more lies 0.12 eV higher.", "Some polarisation reaches 1 per μm at 3.13 eV, and at 3.39 eV all of them do, a spread of 0.25 eV. The first polarisation lies along b and the last nearly perpendicular to the ab plane, 90° apart.", "Up to 10 eV, the mean ε₂, smoothed by 0.1 eV, has peaks of 8.0 at 4.0 eV, 5.9 at 5.1 eV and 5.3 at 8.0 eV.", "Sunlight (AM1.5G) offers 2.0 mA/cm² above the band gap of 2.97 eV, of which a film 500 nm thick on a mirror, with no reflection at its front, absorbs 1.2 by direct transitions. With only the radiative loss of a perfect absorber with that gap, a film's efficiency would be 2.8%."]}, "run_times": {"this_property": ["HSE06 single point with band energies (10 atoms, 80 k-points, bands at 7 k-points): 16 s on 16 vCPUs (AMD EPYC).", "r²SCAN single point with independent-particle optics (10 atoms, 135 k-points, 93 bands, k·p interpolation between the k-points): 48 s on 4 vCPUs (AMD EPYC).", "r²SCAN single point with independent-particle optics (10 atoms, 135 k-points, 1 k-point for the optics, 36 empty bands): 14 s on 4 vCPUs (AMD EPYC).", "Together these used 8.4 vCPU-minutes."]}}